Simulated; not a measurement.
{"formula": "KAg5Cl6", "space_group": "C2/m", "property": "Bader charges", "method": {"name": "r²SCAN, with Bader's analysis of the density", "program": "our DFT code", "known_error": "In our tests on over 100 crystals, our DFT code's and VASP's mean charges of an element differed by 0.01 e in the median, and by about 0.3 e at most, in perchlorates, where our DFT code's match a calculation with all the electrons."}, "notes": ["A Bader charge is not an oxidation state: in a salt it's usually smaller, and in an alloy it also counts how the atoms share the space.", "Our own script averages the atoms' charges, and gives any maximum of the density on a bond between two like atoms of a non-metal or metalloid to those atoms.", "The remaining notes are on the crystal's structure and ground state.", "r²SCAN puts Cu's and Ag's filled d levels too high, so such a compound's gap is typically 1 to 2 eV too narrow, and can close."], "structure": {"cell": {"a": 6.936, "b": 11.997, "c": 6.911, "beta": 109.2}, "sites": [["K", "2a", 0, 0, 0], ["Ag", "2d", 0, 0.5, 0.5], ["Ag", "4g", 0, 0.3317, 0], ["Ag", "4h", 0, 0.1614, 0.5], ["Cl", "4i", 0.2615, 0, 0.7275], ["Cl", "8j", 0.2278, 0.3212, 0.7455]], "relaxed_in": "r²SCAN", "starting_structure": "a calculated one from the Alexandria database"}, "values": {"mean_charges_e": {"K": 0.84, "Ag": 0.61, "Cl": -0.65}, "mean_basin_volumes_Å3": {"K": 19.1, "Ag": 20.0, "Cl": 25.4}}, "ground_state": {"method": "r²SCAN", "program": "our DFT code", "energy_above_hull_meV_per_atom": 12, "magnetic_order": "none"}, "run_times": {"this_property": ["Our DFT code, r²SCAN single point with Bader charges (12 atoms, 160 k-points): 40 s on 4 vCPUs (Intel Xeon)."]}}